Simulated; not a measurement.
{"formula": "Ca4Au3Al", "space_group": "Pmm2", "property": "orbital make-up of the electronic states", "method": {"name": "r²SCAN, with Löwdin's projections of the states", "program": "our DFT code", "known_error": "In our tests on 61 crystals, our DFT code and VASP agreed within 0.05 eV on a centre and 1 point on a share nine times in ten, but another choice of orbitals often changes a share by 10 to 60% of itself, and typically moves a centre by 0.1 eV, or by 0.3 for an early metal's d and 0.7 for a metal's p."}, "notes": ["Our DFT code projects the states on free atoms' orbitals, made orthogonal by Löwdin's method, and our own script averages over energy, so counts and shares are approximate.", "A shell's centre is the mean energy of the middle 80% of its filled states, over all its element's atoms, and its marks are the means around their 10% and 90% points. Its count includes its share of the bonds, so a formally empty shell has one too.", "Energies are from the Fermi level, and states are counted down to −12 eV, or −17 for Al 3p. A shell may have gaps between its marks, so its centre is a mean and needn't be a level. Weight in a distant band can pull a mark far out, and the centre too.", "Densities of states are of both spins, and are converged to about 5%, except beside narrow peaks and in dips. Those at the Fermi level are averaged over about 0.1 eV, so beside a steep edge they take in its tail.", "The rest of the states lies in shells that aren't named, such as most elements' outer s, or in no orbital, as between the atoms. Most metals' empty p shells aren't projected on, so their neighbours' counts and shares take in part of that weight.", "The empty d shell of Ca is projected on for the shares, and not for the counts.", "The d shell of Ca is wide enough to take in part of the neighbours' states, so its weight at the Fermi level can be too high.", "These states are calculated without spin–orbit coupling, which would split Au 5d."], "structure": {"cell": {"a": 4.078, "b": 4.502, "c": 11.271}, "sites": [["Ca", "1a", 0, 0, 0], ["Ca", "1b", 0, 0.5, 0.2995], ["Ca", "1c", 0.5, 0, 0.5074], ["Ca", "1d", 0.5, 0.5, 0.7847], ["Au", "1a", 0, 0, 0.7269], ["Au", "1b", 0, 0.5, 0.5689], ["Au", "1c", 0.5, 0, 0.2103], ["Al", "1d", 0.5, 0.5, 0.087]], "relaxed_in": "r²SCAN", "starting_structure": "a calculated one from the Alexandria database"}, "values": {"filled_shells": {"Au 5d": {"electrons_per_atom": 9.8, "centre_eV": -4.89, "lower_mark_eV": -5.7, "upper_mark_eV": -4.0}, "Al 3p": {"electrons_per_atom": 3.0, "centre_eV": -1.84, "lower_mark_eV": -5.2, "upper_mark_eV": -0.3}}, "states_at_the_fermi_level_per_eV_per_atom": 0.64, "mean_states_per_eV_per_atom_in_ranges_from_the_fermi_level": {"−1.5 to 0 eV": 0.41, "−0.3 to 0 eV": 0.55, "0 to 0.3 eV": 0.73, "0 to 1.5 eV": 0.65}, "shares_at_the_fermi_level_percent": {"Ca 3d": 40, "Al 3p": 21, "Au 5d": 3, "the rest": 36}, "states_at_the_fermi_level_per_eV_per_atom_of_its_element": {"Ca 3d": 0.51, "Au 5d": 0.051, "Al 3p": 1.05}}, "ground_state": {"method": "r²SCAN", "program": "our DFT code", "energy_above_hull_meV_per_atom": 58, "magnetic_order": "none"}, "notes_on_the_results": {"notes": ["Within 1.5 eV of the Fermi level the density of states, per eV and atom and averaged over about 0.1 eV, is highest (0.78) at +0.25 eV. Within 1.5 eV of the Fermi level it is lowest (0.27) at the lower end of that range."]}, "run_times": {"this_property": ["Our DFT code, r²SCAN single point with density of states, 2 runs (8 atoms, 288 k-points, 1,440-point k-mesh for the density of states): 38 to 44 s each on 16 vCPUs (AMD EPYC).", "Of these, the runs added for the analysis of the shells (methods run: r²SCAN) used 12 vCPU-minutes.", "Of these, the runs added for the analysis of the Fermi level (methods run: r²SCAN) used 10 vCPU-minutes.", "A calculation may also rest on runs that weren't added for it."]}}